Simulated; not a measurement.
{"formula": "Rb4Ce3US8", "space_group": "R-3m", "property": "orbital make-up of the electronic states", "method": {"name": "r²SCAN+rVV10, with Löwdin's projections of the states", "program": "our DFT code", "known_error": "In our tests on 61 crystals, our DFT code and VASP agreed within 0.05 eV on a centre and 1 point on a share nine times in ten, but another choice of orbitals often changes a share by 10 to 60% of itself, and typically moves a centre by 0.1 eV, or by 0.3 for an early metal's d and 0.7 for a metal's p."}, "notes": ["Our DFT code projects the states on free atoms' orbitals, made orthogonal by Löwdin's method, and our own script averages over energy, so counts and shares are approximate.", "A shell's centre is the mean energy of the middle 80% of its filled states, over all its element's atoms, and its marks are the means around their 10% and 90% points. Its count includes its share of the bonds, so a formally empty shell has one too.", "Energies are from the valence-band top, and states are counted down to −12 eV, or −17 for Rb 4p, Ce 5d, U 6d and S 3p. A shell may have gaps between its marks, so its centre is a mean and needn't be a level. Weight in a distant band can pull a mark far out, and the centre too.", "In reality the 5f states of U are much changed by spin–orbit coupling and by correlation, which are left out, so their figures are only a rough guide.", "The shares of the highest filled and the lowest empty state are means over any states that are degenerate with them. Those within 0.3 eV can differ, since a flatter band nearby can outweigh that state.", "The rest of the states lies in shells that aren't named, such as most elements' outer s, or in no orbital, as between the atoms. Most metals' empty p shells aren't projected on, so their neighbours' counts and shares take in part of that weight.", "The d shells of Ce and U are wide enough to take in part of the neighbours' states, so their weight in the filled states can be too high.", "These states are calculated without spin–orbit coupling, which would split Ce 4f and Rb 4p.", "The remaining notes are on the crystal's structure and ground state.", "r²SCAN leaves the 4f electron of trivalent Ce at the Fermi level, which can make an insulator a metal. A partly filled 4f shell has several states in r²SCAN, and a calculation can end in one that is up to 0.1 eV per atom above the lowest.", "A partly filled 5f shell has several states in r²SCAN, and a calculation can end in one that is up to 0.1 eV per atom above the lowest, with another gap and another ranking of the magnetic orders.", "The ground state's moments on uranium are the spins alone, without the orbital moments that spin–orbit coupling brings. The real moments on uranium, and their order, may be quite different, or they may vanish.", "r²SCAN puts the filled 5f levels of uranium too high and the empty ones too low, so the real gap may be much wider than r²SCAN's.", "r²SCAN+rVV10 can choose the wrong magnetic order, or give one to a crystal that really has none."], "caution": "The crystal's structure or ground state is in some doubt; see the notes after the results.", "values": {"filled_shells": {"Rb 4p": {"electrons_per_atom": 6.0, "centre_eV": -12.29, "lower_mark_eV": -12.9, "upper_mark_eV": -12.0}, "Ce 5d": {"electrons_per_atom": 1.7, "centre_eV": null, "lower_mark_eV": null, "upper_mark_eV": -3.2}, "Ce 4f": {"electrons_per_atom": 1.2, "centre_eV": -0.69, "lower_mark_eV": -3.0, "upper_mark_eV": -0.4}, "U 6d": {"electrons_per_atom": 1.9, "centre_eV": null, "lower_mark_eV": null, "upper_mark_eV": -3.3}, "U 5f": {"electrons_per_atom": 3.2, "centre_eV": -0.18, "lower_mark_eV": -2.3, "upper_mark_eV": 0.0}, "S 3p": {"electrons_per_atom": 4.8, "centre_eV": -3.51, "lower_mark_eV": -4.4, "upper_mark_eV": -2.8}}, "shares_within_0.3_eV_of_the_valence_band_top_percent": {"U 5f": 91, "Ce 5d": 3, "S 3p": 2, "Ce 4f": 2, "the rest": 1}, "shares_within_0.3_eV_of_the_conduction_band_bottom_percent": {"Ce 4f": 75, "Ce 5d": 12, "U 6d": 5, "S 3p": 2, "U 5f": 1, "the rest": 5}, "shares_of_the_highest_filled_state_percent": {"U 5f": 90, "Ce 4f": 6, "S 3p": 3, "the rest": 1}, "shares_of_the_lowest_empty_state_percent": {"Ce 5d": 48, "U 6d": 26, "S 3p": 7, "the rest": 19}, "other_spins_edge_below_the_valence_band_top_eV": 2.57, "other_spins_edge_above_the_conduction_band_bottom_eV": 0.26, "top_and_bottom_have_opposite_spins": false}, "structure": {"cell": {"a": 8.461, "c": 22.793}, "sites": [["Rb", "3a", 0, 0, 0], ["Rb", "9e", 0.5, 0, 0], ["Ce", "9d", 0.5, 0, 0.5], ["U", "3b", 0, 0, 0.5], ["S", "6c", 0, 0, 0.2332], ["S", "18h", 0.1651, 0.8349, 0.5662]], "relaxed_in": "r²SCAN+rVV10", "starting_structure": "a calculated one from the Alexandria database"}, "ground_state": {"method": "r²SCAN+rVV10", "program": "our DFT code", "energy_above_hull_meV_per_atom": 0, "magnetic_order": "ferromagnetic", "kind_of_order_is_decided_in_this_method": false}, "notes_on_the_results": {"notes": ["Part of Ce 5d lies far down, among the s bands, which pull its lower mark down to −13.1 eV, and can pull its centre too, which comes out at −4.77 eV, so neither is given as a value.", "Part of U 6d lies far down, among the s bands, which pull its lower mark down to −13.4 eV, and can pull its centre too, which comes out at −5.27 eV, so neither is given as a value.", "The highest energy at which Rb 4p holds most of the states is −11.77 eV, and the next band begins 6.65 eV above that.", "The remaining notes are on the crystal's structure and ground state.", "The magnetic order is undecided, since the lowest states are too close to rank with confidence.", "The gap depends on the order: in r²SCAN+rVV10 and on the same k-points, another state, with opposed spins and no net moment, has a gap that is 0.07 eV wider."]}, "run_times": {"this_property": ["Our DFT code, r²SCAN+rVV10 single point with density of states (16 atoms, 5×5×5 k-mesh, 8×8×8 k-mesh for the density of states, spin-polarised): 5.8 min on 16 vCPUs (Intel Xeon)."]}}